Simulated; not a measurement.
{"formula": "CaBiMnO5", "space_group": "P2_1/c", "property": "electric field gradients and quadrupole couplings", "method": {"name": "r²SCAN+U (U = 1.7 eV on Mn)", "program": "dft", "known_error": "In our tests on 74 crystals, none a known magnet or with a U, 83 quadrupole couplings lay typically 10% from the measured ones, but small ones can be far off, and in four salts with nearly degenerate d orbitals Fe's Mössbauer splittings were mostly 1.6 to 3 times too large."}, "notes": ["The gradients are for atoms at rest. Vzz is the tensor's principal value of largest size. A coupling is the size of eQVzz/h, for the isotope's tabulated quadrupole moment Q (Stone, IAEA, INDC(NDS)-0833, 2021, and for Bi arXiv:2503.19488). A site's number counts its element's sites in the structure's order. The gradients are calculated with harder PAW data than usual, which can change the gradients at elements other than Bi by about a tenth.", "Spin–orbit coupling is left out, which can move the gradients at and beside Bi. In our tests it moved some heavy elements' by next to nothing, and Bi's in Bi₂Se₃ by over half.", "The gradients are those of the magnetic state, whose order, uneven filling of the orbitals or slight distortion can give a site a gradient or an asymmetry that the structure's symmetry forbids. Where it makes a site's atoms differ, the largest is given. An NQR line leaves out the hyperfine field of that order, which would split it.", "The remaining notes are on the crystal's structure and ground state.", "In our tests on oxides, the gap in r²SCAN with a U missed measured ones by 0.5 eV on average, and was about as often too wide as too narrow.", "r²SCAN+U can choose the wrong magnetic order, or give one to a crystal that really has none."], "caution": "Some of these results are doubtful; see the notes after them.", "values": {"sites": {"Ca": {"Vzz_1e21_V_per_m2": -2.29, "asymmetry": 0.66, "isotope": "43Ca", "quadrupole_coupling_size_MHz": 2.26, "highest_NQR_line_MHz": 0.462}, "Bi": {"Vzz_1e21_V_per_m2": -64.4, "asymmetry": 0.42, "Vzz_axis": "towards a neighbouring O", "isotope": "209Bi", "quadrupole_coupling_size_MHz": 657, "highest_NQR_line_MHz": 108}, "Mn": {"Vzz_1e21_V_per_m2": -1.55, "asymmetry": 0.86, "isotope": "55Mn", "quadrupole_coupling_size_MHz": 12.4, "highest_NQR_line_MHz": 3.35}, "O1": {"Vzz_1e21_V_per_m2": 7.01, "asymmetry": 0.42, "isotope": "17O", "quadrupole_coupling_size_MHz": 4.34, "highest_NQR_line_MHz": 1.26}, "O2": {"Vzz_1e21_V_per_m2": 8.03, "asymmetry": 0.39, "isotope": "17O", "quadrupole_coupling_size_MHz": 4.97, "highest_NQR_line_MHz": 1.45}, "O3": {"Vzz_1e21_V_per_m2": 6.2, "asymmetry": 0.56, "isotope": "17O", "quadrupole_coupling_size_MHz": 3.84, "highest_NQR_line_MHz": 1.09}, "O4": {"Vzz_1e21_V_per_m2": 6.92, "asymmetry": 0.48, "isotope": "17O", "quadrupole_coupling_size_MHz": 4.29, "highest_NQR_line_MHz": 1.23}, "O5": {"Vzz_1e21_V_per_m2": 7.61, "asymmetry": 0.18, "isotope": "17O", "quadrupole_coupling_size_MHz": 4.71, "highest_NQR_line_MHz": 1.4}}}, "structure": {"cell": {"a": 5.676, "b": 11.724, "c": 8.02, "beta": 109.59}, "sites": [["Ca", "4e", 0.0498, 0.0921, 0.1915], ["Bi", "4e", 0.461, 0.0956, 0.8306], ["Mn", "4e", 0.3275, 0.6453, 0.0208], ["O", "4e", 0.193, 0.7245, 0.5064], ["O", "4e", 0.2588, 0.5632, 0.1742], ["O", "4e", 0.272, 0.0222, 0.0133], ["O", "4e", 0.2478, 0.5779, 0.8236], ["O", "4e", 0.3681, 0.1782, 0.4151]], "relaxed_in": "r²SCAN+U (U = 1.7 eV on Mn)", "starting_structure": "a calculated one from the Materials Project"}, "ground_state": {"method": "r²SCAN+U", "program": "dft", "energy_above_hull_meV_per_atom": 112, "magnetic_order": "ferromagnetic", "kind_of_order_is_decided_in_this_method": false}, "notes_on_the_results": {"notes": ["By Löwdin's projections, Bi's p orbital along the axis of Vzz holds 0.65 electrons, and the two across it 0.49 each on average. These counts move charge from anions to cations, so they compare only between sites with like neighbours, and to about 0.03 electron. In our tests an imbalance of under 0.2 electron followed the gradient poorly.", "Where the asymmetry is near 1, Vzz's sign and axis say little.", "The remaining notes are on the crystal's structure and ground state.", "The magnetic order is undecided, since the lowest states are too close to rank with confidence.", "The electrons with a U may settle in several states, and this is the lowest that a search found in this cell."]}, "run_times": {"this_property": ["r²SCAN+U single point with electric field gradients (32 atoms, 90 k-points, spin-polarised, 800 eV cutoff): 2.1 min on 16 vCPUs (AMD EPYC).", "r²SCAN+U single point (32 atoms, 90 k-points, spin-polarised): 1.8 min on 16 vCPUs (AMD EPYC).", "Together these used 62 vCPU-minutes."]}}